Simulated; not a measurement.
{"formula": "LiAg3O2", "space_group": "Ibam", "property": "dielectric response", "method": {"name": "r²SCAN perturbation theory, at 0 K", "program": "dft", "known_error": "In our tests against measurements, in r²SCAN, electronic permittivities over 5, in transition metals' compounds, were typically 16% too high (12 crystals), and static ones under 20 in those compounds were 13% off (10, mostly measured at room temperature)."}, "notes": ["In our tests on crystals that have gaps under 1.5 eV and no Pb or Bi, the electronic permittivity was up to 40% off.", "The indices and the reflectance, at normal incidence, hold well below the gap and above the vibrations, and the polarisability is by Clausius and Mossotti's relation. A single permittivity is a mean over directions, and the single index and the reflectance follow from the mean electronic permittivity. The principal indices are listed lowest first, and the birefringence is their spread.", "Tensors have x along a and y in the plane of a and b, and a Born tensor is that of the atom at its site's listed position, with a row for each direction of the field. An element's sites are numbered in the structure's order.", "The listed frequencies are harmonic, at Γ and transverse, with each degenerate set given once. Stability away from Γ wasn't calculated.", "The remaining notes are on the crystal's structure and ground state.", "r²SCAN puts Cu's and Ag's filled d levels too high, so such a compound's gap is typically 0.8 to 1.5 eV too narrow, and can close."], "caution": "Some of these results are doubtful; see the notes after them.", "values": {"static_permittivity": 9.58, "electronic_permittivity": 6.87, "ionic_permittivity": 2.71, "refractive_index": 2.62, "principal_refractive_indices": [2.552, 2.642, 2.668], "birefringence": 0.116, "reflectance_below_the_gap": 0.2, "electronic_polarisability_Å3_per_formula_unit": 13.3, "static_permittivity_tensor": [[9.36, 0, 0], [0, 9.23, 0], [0, 0, 10.2]], "electronic_permittivity_tensor": [[6.51, 0, 0], [0, 6.98, 0], [0, 0, 7.12]], "born_charges_e": [{"site": "Li", "mean": 1.18, "tensor": [[1.23, 0, 0], [0, 1.21, 0], [0, 0, 1.1]]}, {"site": "Ag1", "mean": 0.96, "tensor": [[1.43, -0.53, 0], [-0.9, 0.86, 0], [0, 0, 0.6]]}, {"site": "Ag2", "mean": 0.92, "tensor": [[0.52, -0.02, -0.09], [0.17, 0.99, 0.67], [0.07, 0.73, 1.25]]}, {"site": "O", "mean": -1.99, "tensor": [[-1.85, 0.3, 0], [0.24, -2.02, 0], [0, 0, -2.1]]}], "infrared_active_frequencies_cm-1": [47, 49, 64, 74, 80, 92, 97, 97, 116, 152, 154, 265, 365, 390, 426, 429, 430, 470, 471], "permittivity_that_each_adds": [0.02, 0.01, 0.01, 0.01, 0.03, 0.01, 0.16, 0.16, 0.01, 0.03, 0.02, 0.04, 0.06, 0.06, 0.01, 0.66, 0.79, 0.01, 0.62], "other_optical_frequencies_cm-1": [51, 95, 123, 154, 307, 316, 341, 360, 370, 387, 405, 422, 439, 446], "highest_polar_longitudinal_frequency_cm-1": 533}, "structure": {"cell": {"a": 5.963, "b": 9.948, "c": 5.657}, "sites": [["Li", "4a", 0, 0, 0.25], ["Ag", "4d", 0.5, 0, 0], ["Ag", "8e", 0.25, 0.25, 0.25], ["O", "8j", 0.1808, 0.0959, 0]], "relaxed_in": "r²SCAN", "starting_structure": "a measured one from the Crystallography Open Database"}, "ground_state": {"method": "r²SCAN", "program": "dft", "energy_above_hull_meV_per_atom": 0, "magnetic_order": "none"}, "notes_on_the_results": {"notes": ["The k-mesh may be coarse for the vibrations. It wasn't refined further, since a small error in their forces would change the static permittivity by under 4%.", "The least direct gap is only 1.02 eV in r²SCAN, whose gaps are usually too narrow, so the electronic permittivity and the figures that grow with it may be too large. In our tests r²SCAN's ε∞ was 7% above measurement in GaAs, but 29% in Cu₂O, whose band edge has d states.", "Of the 2.71 that the ions add to the mean permittivity, 0.79 comes from the vibration at 430 cm⁻¹ (kinetic energy 74% O, 14% Li and 12% Ag), 0.66 from that at 429 cm⁻¹ (73% O, 14% Li and 13% Ag) and 0.62 from that at 471 cm⁻¹ (77% O, 13% Ag and 10% Li). The lowest vibration that adds 0.1 or more is at 97 cm⁻¹ (88% Ag and 10% O), and adds 0.16. The polar vibrations' mean frequency, weighted by what each adds and taken over inverse squares, is 232 cm⁻¹. That leaves out those under 97 cm⁻¹, which together add only 0.09.", "The lowest optical vibration's kinetic energy is 100% Ag, and the highest one's 77% O, 13% Ag and 10% Li.", "The structure's symmetry forbids piezoelectricity."]}, "run_times": {"this_property": ["r²SCAN DFPT Γ-point phonons, permittivity and Born charges with their ground state (12 atoms, 128 k-points, further k-points of its own for the field's response): 64 s on 16 vCPUs (AMD EPYC)."]}}